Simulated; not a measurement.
{"formula": "BiPdSnO6", "space_group": "P-31c", "property": "magnetic ground state among collinear orders", "method": {"name": "r²SCAN", "program": "dft", "known_error": "On oxides and halides that come out as metals without a U in our tests, it told rightly whether a magnet has a net moment or is an antiferromagnet in 25 of 44, and gave moments to 32 of 38 that have no magnetic order. Its competing phases and elements may have used any of our builds. Put on one zero, their energies agreed within 0.13 meV per atom in nine of ten, but about one magnetic run in fifty ended in another state."}, "notes": ["The values leave out spin–orbit coupling."], "structure": {"cell": {"a": 5.279, "c": 9.421}, "sites": [["Bi", "2b", 0, 0, 0], ["Pd", "2c", "1/3", "2/3", 0.25], ["Sn", "2d", "2/3", "1/3", 0.25], ["O", "12i", 0.0105, 0.3626, 0.1328]], "relaxed_in": "r²SCAN", "starting_structure": "a calculated one from the Alexandria database"}, "values": {"magnetic_order": "none", "kind_of_order_is_decided_in_this_method": true, "net_moment_μB_per_formula_unit": 0.0}, "ground_state": {"method": "r²SCAN", "program": "dft", "energy_above_hull_meV_per_atom": 106}, "notes_on_the_results": {"notes": ["No lower state came from starting with parallel spins."]}}